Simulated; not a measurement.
{"formula": "NiP2O6", "space_group": "C2/c", "property": "lattice thermal conductivity", "of": {"temperature_K": 600}, "method": {"name": "the phonons' Boltzmann equation with three-phonon, four-phonon and isotope scattering but none by spins, and wave-like tunnelling between branches, on forces from r²SCAN+U", "program": "The DFT code, phono3py 4.13 and FourPhonon 1.3, with our own scripts for the force constants", "known_error": "In our test of r²SCAN near 300 K on 7 crystals with such strongly damped phonons, it was typically a factor of 1.4 from the measured value, and mostly too low. None of those was a metal or a magnet, or held hydrogen."}, "notes": ["The crystal is taken as perfectly ordered, and any mixing of its elements on one kind of site, as in a solid solution, would usually lower the conductivity, and greatly if their masses differ widely.", "The conductivity is a mean over directions, for the perfect lattice as it is at 0 K, whether or not that survives to this temperature.", "The force constants were fitted to the forces in 36 randomly displaced supercells, with Born charges found by perturbation theory with PBEsol+U, on the crystal as relaxed in that, with a U of 6.2 eV on Ni.", "The forces are those of the antiferromagnetic state that was calculated, at 0 K. Heat that the spins carry is left out, and so is their scattering of phonons. That scattering would lower the lattice's part, above all where the spins are disordered. In our test at 300 K, MnF₂, MnO and MnTe, and NiO and Fe₂O₃ with a U, came out at 0.7 to 1.4 times their measured conductivities, but Cr₂O₃ at 3.4 times.", "The strongest bonds set the cubic forces' share, which says little of a loosely held atom.", "The carriers' medians are weighted by the heat that each mode carries, and that of the free path needn't be the product of the other two. These medians follow whichever modes still carry the heat, so more scattering can raise them.", "Branches are counted from the lowest at each wavevector.", "The phonons' mesh has 150 wavevectors, and a listed mode's share of the heat is that of all its equivalent wavevectors together. The modes nearest Γ also stand for the longer waves that the mesh misses, so their shares, and those of the lowest frequencies, depend on the mesh. The four-phonon rates are sampled at random, so the lifetime and share of a mode that is scattered mostly that way can be far off.", "Tunnelling between branches is in the conductivity, and is left out of the shares of the heat and of the medians.", "An element's sites are numbered in the order in which the structure lists them.", "The heat capacity and the diffusivity too are the vibrations' alone.", "Wavevectors q are in the reciprocal axes of the conventional cell.", "The remaining notes are on the crystal's structure and ground state.", "In our tests on oxides of divalent Mn or Ni, the gap in r²SCAN with a U was mostly too narrow, by up to 1.8 eV.", "r²SCAN+U can choose the wrong magnetic order, or give one to a crystal that really has none."], "caution": "Some of these results are doubtful; see the notes after them.", "values": {"conductivity_W_per_m_K": 1.6, "conductivity_by_axis_W_per_m_K": {"a": 1.4, "b": 1.7, "c": 1.5}, "principal_conductivities_W_per_m_K": [1.4, 1.6, 1.7], "isotopically_pure_conductivity_W_per_m_K": 1.6, "conductivity_in_100_nm_grains_W_per_m_K": 1.5, "conductivity_by_axis_within_one_100_nm_grain_W_per_m_K": {"a": 1.4, "b": 1.6, "c": 1.4}, "frequency_below_which_heat_is_carried_in_100_nm_grains_cm-1": {"50%": 64, "90%": 288}, "percent_of_heat_by_the_lowest_three_branches_in_100_nm_grains": 63, "lattice_thermal_diffusivity_mm2_per_s": 0.53, "isochoric_heat_capacity_MJ_per_m3_K": 3.03, "heat_carriers": {"median_free_path_nm": 7.9, "median_speed_km_per_s": 3.2, "median_lifetime_ps": 2.4, "percent_of_heat_capacity_that_carries_half_the_heat": 0.51}, "frequency_below_which_heat_is_carried_cm-1": {"50%": 58, "90%": 257}, "percent_of_heat_by_frequency_cm-1": {"0 to 100": 70, "100 to 200": 16, "200 to 300": 6, "300 to 400": 1, "400 to 500": 1, "500 to 600": 1, "over 600": 5}, "percent_of_heat_by_branch": {"1": 26, "2": 29, "3": 13, "4": 1, "5": 1, "6": 1, "7 to 108": 29}, "modes_that_carry_the_most_heat": [{"branch": 2, "at": "q = (1/3, 0, −1/5)", "equivalent_wavevectors": 2, "frequency_cm-1": 38, "speed_km_per_s": 3.7, "lifetime_ps": 11, "percent_of_heat": 4.6}, {"branch": 1, "at": "q = (0, 0, 1/5)", "equivalent_wavevectors": 2, "frequency_cm-1": 28, "speed_km_per_s": 3.6, "lifetime_ps": 15, "percent_of_heat": 4.5}, {"branch": 1, "at": "q = (0, 1/5, 0)", "equivalent_wavevectors": 2, "frequency_cm-1": 30, "speed_km_per_s": 3.7, "lifetime_ps": 11, "percent_of_heat": 3.7}, {"branch": 3, "at": "q = (0, 0, 1/5)", "equivalent_wavevectors": 2, "frequency_cm-1": 44, "speed_km_per_s": 5.3, "lifetime_ps": 5.1, "percent_of_heat": 3.3}, {"branch": 2, "at": "q = (0, 1/5, 1/5)", "equivalent_wavevectors": 4, "frequency_cm-1": 41, "speed_km_per_s": 3.5, "lifetime_ps": 5.9, "percent_of_heat": 3.2}, {"branch": 1, "at": "q = (1/3, 1/5, −1/5)", "equivalent_wavevectors": 4, "frequency_cm-1": 43, "speed_km_per_s": 3.2, "lifetime_ps": 6.2, "percent_of_heat": 3.0}, {"branch": 3, "at": "q = (0, 1/5, 0)", "equivalent_wavevectors": 2, "frequency_cm-1": 54, "speed_km_per_s": 6.4, "lifetime_ps": 2.9, "percent_of_heat": 3.0}, {"branch": 2, "at": "q = (1/3, 1/5, 0)", "equivalent_wavevectors": 4, "frequency_cm-1": 50, "speed_km_per_s": 3.8, "lifetime_ps": 4.2, "percent_of_heat": 2.8}], "heat_capacity_weighted_anharmonic_linewidth_percent_of_frequency": 5.5, "that_linewidth_without_four_phonon_scattering_percent": 2.9, "cubic_forces_at_classical_thermal_displacements_percent_of_harmonic": 18, "four_phonon_percent_of_heat_carrying_phonons_scattering": 32, "tunnelling_percent_of_conductivity": 43}, "structure": {"cell": {"a": 11.643, "b": 8.23, "c": 9.891, "beta": 118.56}, "sites": [["Ni", "4c", 0.25, 0.25, 0], ["Ni", "4e", 0, 0.5569, 0.25], ["P", "8f", 0.0104, 0.2392, 0.4773], ["P", "8f", 0.1974, 0.0081, 0.6977], ["O", "8f", 0.0334, 0.3826, 0.4057], ["O", "8f", 0.0485, 0.2576, 0.9164], ["O", "8f", 0.0753, 0.1089, 0.1522], ["O", "8f", 0.146, 0.1451, 0.5674], ["O", "8f", 0.2002, 0.4158, 0.823], ["O", "8f", 0.2346, 0.0755, 0.8505]], "relaxed_in": "r²SCAN+U (U = 2.4 eV on Ni)", "starting_structure": "a calculated one from the Materials Project"}, "ground_state": {"method": "r²SCAN+U", "program": "dft", "energy_above_hull_meV_per_atom": 0, "magnetic_order": "antiferromagnetic"}, "notes_on_the_results": {"notes": ["The direction of the lowest principal value lies 19° from a.", "The conductivity would be 43% higher without four-phonon scattering, and unchanged in the relaxation-time approximation.", "Our own correction for the longest sound waves, which phono3py's mesh samples poorly, gives 11% of the conductivity.", "The grains' walls are taken to scatter every phonon. The conductivity in grains includes 0.68 W/(m K) of tunnelling, which was calculated again with the walls' scattering added to the modes' widths. The values by axis within one grain include tunnelling.", "Tunnelling isn't calculated again for the mean values without four-phonon scattering and with one isotope of each element, but is held at 0.68 W/(m K).", "By the fitted force constants, the lowest optical mode at Γ is 83 cm⁻¹, with 89% of its kinetic energy on O (30% on O4 and 28% on O3) and 11% on P; and the lowest mode of the waves that double the cell, at the zone-boundary point q = (1, 0, 0), is 64 cm⁻¹, with 76% of its kinetic energy on O (30% on O3 and 21% on O4) and 21% on Ni (11% on Ni1). A mode can be low because its atoms are heavy, so these shares needn't show which atom is held most loosely.", "At 600 K its phonons are strongly damped. Heat then also shifts their frequencies, which is left out, and can change the value by a third or more.", "A separate calculation of its harmonic spectrum, by frozen waves, found no imaginary mode at its own wavevectors."]}, "run_times": {"this_property": ["Drawing of randomly displaced supercells: 11 s on 4 vCPUs (AMD EPYC).", "r²SCAN+U single point, 40 runs (spin-polarised): from 66 s (216 atoms, 2 k-points) to 5.3 min (360 atoms, 2 k-points) on 16 vCPUs, summing to 97 min.", "PBEsol+U single point, 2 runs (72 atoms, spin-polarised): 19 s (18 k-points) and 46 s (60 k-points) on 16 vCPUs (AMD EPYC).", "PBEsol+U relaxation (72 atoms, 18 k-points, spin-polarised, 7 steps): 51 s on 16 vCPUs (AMD EPYC).", "PBEsol+U single point with band energies, 2 runs (72 atoms, 60 k-points, spin-polarised): 55 s (bands at 11 k-points) and 2.3 min (bands at 60 k-points) on 16 vCPUs (AMD EPYC).", "PBEsol+U DFPT permittivity and Born charges with their ground state (72 atoms, 18 k-points, further k-points of its own for the field's response, spin-polarised): 2.8 min on 16 vCPUs (AMD EPYC).", "phono3py and FourPhonon, phonon Boltzmann transport with three-phonon scattering and randomly sampled four-phonon processes, after a fit of force constants to given forces (36 atoms, 150 three-phonon q-points): 20 min on 16 vCPUs (AMD EPYC).", "Together these used 33 vCPU-hours."]}}